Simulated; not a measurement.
{"formula": "InW3O9", "space_group": "P6mm", "property": "band gap", "method": {"name": "HSE06, without phonons or spin–orbit coupling", "program": "dft", "known_error": "In our tests HSE06 closed several narrow gaps, of up to 0.3 eV, and an optical one of 0.75 eV. A zero can also be false where the real crystal has a lower symmetry."}, "notes": ["The calculation keeps the crystal's symmetry, so it could miss a gap that needs orbitals or charges to order, or atoms to pair.", "The remaining notes are on the crystal's structure and ground state.", "r²SCAN+U can choose the wrong magnetic order, or give one to a crystal that really has none."], "caution": "The crystal's structure or ground state is in some doubt; see the notes after the results.", "structure": {"cell": {"a": 7.409, "c": 3.803}, "sites": [["In", "1a", 0, 0, 0], ["W", "3c", 0.5, 0, 0.231], ["O", "3c", 0.5, 0, 0.7278], ["O", "6e", 0.2106, 0.7894, 0.226]], "relaxed_in": "r²SCAN+U (U = 3 eV on W)", "starting_structure": "a guess, made by putting other elements into another crystal's structure, and relaxing or resizing it with learned potentials"}, "values": {"band_gap_eV": 0.0}, "ground_state": {"method": "r²SCAN+U", "program": "dft", "energy_above_hull_meV_per_atom": 49, "band_gap_eV": 0.0, "band_gap_with_spin_orbit_eV": 0.0, "magnetic_order": "ferromagnetic", "kind_of_order_is_decided_in_this_method": false}, "notes_on_the_results": {"notes": ["HSE06 loses the moments that r²SCAN+U has, so its result is for a state without any.", "The remaining notes are on the crystal's structure and ground state.", "The magnetic order is undecided, since the lowest states are too close to rank with confidence.", "The ground state's Fermi level lies about 1.3 eV above a gap of about 0.7 eV, with 1 electron between them for every 13 atoms.", "The crystal comes out as a metal with its U, which suits insulators: a U favours moments, and an order of charges or orbitals that would open a gap can be missed."]}, "run_times": {"this_property": ["HSE06 single point with band energies (13 atoms, 112 k-points, bands at 9 k-points, spin-polarised): 91 s on 16 vCPUs (AMD EPYC).", "PBEsol+U single point (13 atoms, 16 k-points, spin-polarised): 7 s on 4 vCPUs (AMD EPYC).", "HSE06 single point (13 atoms, 112 k-points, spin-polarised): 41 s on 16 vCPUs (AMD EPYC).", "Together these used 36 vCPU-minutes."]}}